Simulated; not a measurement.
{"formula": "CaMg5Au6", "space_group": "P2/m", "property": "Bader charges", "method": {"name": "r²SCAN, with Bader's analysis of the density", "program": "our DFT code", "known_error": "In our tests on over 100 crystals, our DFT code's and VASP's mean charges of an element differed by 0.01 e in the median, and by about 0.3 e at most, in perchlorates, where our DFT code's match a calculation with all the electrons."}, "notes": ["Sites are numbered by element in the order of the structure's list, and are given only where an element's atoms differ by 0.05 e or more.", "A Bader charge is not an oxidation state: in a salt it's usually smaller, and in an alloy it also counts how the atoms share the space.", "Our own script averages the atoms' charges, and gives any maximum of the density on a bond between two like atoms of a non-metal or metalloid to those atoms.", "Electrons between the atoms, as in an electride, count as an atom's unless the density has a maximum there.", "The values leave out spin–orbit coupling."], "values": {"mean_charges_e": {"Ca": 1.38, "Mg": 1.61, "Au": -1.57}, "charges_of_unlike_sites_e": {"Au1": -1.63, "Au2": -1.54}, "mean_basin_volumes_Å3": {"Ca": 12.2, "Mg": 6.0, "Au": 30.1}}, "structure": {"cell": {"a": 4.715, "b": 6.676, "c": 7.434, "beta": 107.91}, "sites": [["Ca", "1a", 0, 0, 0], ["Mg", "1b", 0, 0.5, 0], ["Mg", "2m", 0.3329, 0, 0.6625], ["Mg", "2n", 0.3394, 0.5, 0.6754], ["Au", "2j", 0.5, 0.2666, 0], ["Au", "4o", 0.1724, 0.2629, 0.3486]], "relaxed_in": "r²SCAN", "starting_structure": "a calculated one from the Alexandria database"}, "ground_state": {"method": "r²SCAN", "program": "our DFT code", "energy_above_hull_meV_per_atom": 29, "magnetic_order": "none"}, "run_times": {"this_property": ["Our DFT code, r²SCAN single point with Bader charges (12 atoms, 400 k-points): 23 s on 16 vCPUs (Intel Xeon)."]}}